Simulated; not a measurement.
{"formula": "Pu2I5", "space_group": "C2/c", "property": "orbital make-up of the electronic states", "method": {"name": "r²SCAN+U (U = 1 eV on Pu), with Löwdin's projections of the states", "program": "dft", "known_error": "We haven't tested it with a U on an f shell, and without a U another choice of orbitals often changes a share by 10 to 60% of itself, and typically moves a centre by 0.1 eV, or by 0.3 for an early metal's d and 0.7 for a metal's p."}, "notes": ["The DFT code projects the states on free atoms' orbitals, made orthogonal by Löwdin's method, and our own script averages over energy, so counts and shares are approximate.", "A shell's centre is the mean energy of the middle 80% of its filled states, over all its element's atoms, and its marks are the means around their 10% and 90% points. Its count includes its share of the bonds, so a formally empty shell has one too.", "Energies are from the Fermi level, and states are counted down to −12 eV, or −17 for Pu 6d and I 5p. A shell may have gaps between its marks, so its centre is a mean and needn't be a level. Weight in a distant band can pull a mark far out, and the centre too.", "The U lowers the filled states of the shell that it acts on and raises the empty ones, so these figures depend on its size.", "In reality the 5f states of Pu are much changed by spin–orbit coupling and by correlation, which are left out, so their figures are only a rough guide.", "Densities of states are of both spins, and are converged to about 5%, except beside narrow peaks and in dips. Those at the Fermi level are averaged over about 0.1 eV, so beside a steep edge they take in its tail.", "The rest of the states lies in shells that aren't named, such as most elements' outer s, or in no orbital, as between the atoms. Most metals' empty p shells aren't projected on, so their neighbours' counts and shares take in part of that weight.", "The d shell of Pu is wide enough to take in part of the neighbours' states, so its weight in the filled states and at the Fermi level can be too high.", "These states are calculated without spin–orbit coupling, which would split I 5p.", "The remaining notes are on the crystal's structure and ground state.", "In our tests, r²SCAN+U put plutonium's dihalides, Pu₂Cl₅ and Pu₂Br₅ 40 to 110 meV per atom below mixtures of the metal and the trihalide. That is doubtful, since a study of the phase diagram of Pu and PuCl₃ found no lower chloride (Los Alamos report LADC-5728).", "The ground state's moments on plutonium are the spins alone, without the orbital moments that spin–orbit coupling brings. The real moments on plutonium, and their order, may be quite different, and in many such metals they vanish.", "r²SCAN+U can choose the wrong magnetic order, or give one to a crystal that really has none."], "caution": "The crystal's structure or ground state is in some doubt; see the notes after the results.", "structure": {"cell": {"a": 17.668, "b": 7.477, "c": 8.297, "beta": 96.93}, "sites": [["Pu", "8f", 0.1139, 0.2226, 0.0853], ["I", "4e", 0, 0.9311, 0.25], ["I", "8f", 0.0886, 0.3854, 0.4284], ["I", "8f", 0.2176, 0.0879, 0.8142]], "relaxed_in": "r²SCAN+U (U = 1 eV on Pu)", "starting_structure": "a calculated one from the Alexandria database"}, "values": {"filled_shells": {"Pu 6d": {"electrons_per_atom": 1.7, "centre_eV": null, "lower_mark_eV": null, "upper_mark_eV": -2.5}, "Pu 5f": {"electrons_per_atom": 5.6, "centre_eV": -1.39, "lower_mark_eV": -2.2, "upper_mark_eV": -0.5}, "I 5p": {"electrons_per_atom": 5.2, "centre_eV": -3.36, "lower_mark_eV": -4.8, "upper_mark_eV": -2.1}}, "states_at_the_fermi_level_per_eV_per_atom": 1.15, "mean_states_per_eV_per_atom_in_ranges_from_the_fermi_level": {"−1.5 to 0 eV": 0.51, "−0.3 to 0 eV": 0.47, "0 to 0.3 eV": 0.48, "0 to 1.5 eV": 0.29}, "shares_at_the_fermi_level_percent": {"Pu 5f": 93, "I 5p": 4, "Pu 6d": 2, "the rest": 1}, "states_at_the_fermi_level_per_eV_per_atom_of_its_element": {"Pu 6d": 0.074, "Pu 5f": 3.74, "I 5p": 0.064}}, "ground_state": {"method": "r²SCAN+U", "program": "dft", "energy_above_hull_meV_per_atom": 29, "magnetic_order": "ferromagnetic", "kind_of_order_is_decided_in_this_method": false}, "notes_on_the_results": {"notes": ["Part of Pu 6d lies far down, among the s bands, which pull its lower mark down to −13.4 eV, and can pull its centre too, which comes out at −5.32 eV, so neither is given as a value.", "Within 1.5 eV of the Fermi level the density of states, per eV and atom and averaged over about 0.1 eV, is highest (2.11) at −0.95 eV. It stays above half of that from −1.08 to −0.83 eV. Unaveraged, it is under 0.002, as in a gap or a very light band, from about +0.18 to +0.82 eV.", "The remaining notes are on the crystal's structure and ground state.", "The crystal lies 29 meV per atom above another structure of this formula, one built by analogy with a form of Pr₂I₅, in space group P2_1/m.", "The magnetic order is undecided, since the lowest states are too close to rank with confidence.", "The electrons with a U may settle in several states, and this is the lowest that a search found in this cell.", "The crystal comes out as a metal with its U, which suits insulators: a U favours moments, and an order of charges or orbitals that would open a gap can be missed."]}, "run_times": {"this_property": ["r²SCAN+U single point with density of states (14 atoms, 5×5×5 k-mesh, 800-point k-mesh for the density of states, spin-polarised): 9.1 min on 16 vCPUs (Intel Xeon)."]}}